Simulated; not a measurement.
{"formula": "LaAlIrO6", "space_group": "P-31c", "property": "band gap", "method": {"name": "HSE06, without phonons or spin–orbit coupling", "program": "dft", "known_error": "In our one test on a magnet of a 4d or 5d metal HSE06's gap was about 2 eV wider than the measured one, and in 44 magnetic insulators of 3d metals it missed by 0.7 eV on average."}, "notes": ["Whether the gap is direct is judged in the zone of the magnetic cell, which is twice as large as the crystal's primitive cell and folds its bands.", "Spin–orbit coupling, which is left out, may change this gap.", "The remaining notes are on the crystal's structure and ground state.", "The magnetic orders were compared without spin–orbit coupling, which is strong on Ir, and can change which is lowest.", "r²SCAN can choose the wrong magnetic order, or give one to a crystal that really has none."], "caution": "The crystal's structure or ground state is in some doubt; see the notes after the results.", "structure": {"cell": {"a": 5.056, "c": 10.434}, "sites": [["La", "2b", 0, 0, 0], ["Al", "2c", "1/3", "2/3", 0.25], ["Ir", "2d", "2/3", "1/3", 0.25], ["O", "12i", 0.0035, 0.3739, 0.1488]], "relaxed_in": "r²SCAN", "starting_structure": "a calculated one from the Alexandria database"}, "values": {"band_gap_eV": 1.85, "gap_type": "indirect", "least_direct_gap_eV": 2.01, "band_gap_with_spin_orbit_eV": null}, "ground_state": {"method": "r²SCAN", "program": "dft", "energy_above_hull_meV_per_atom": 16, "band_gap_eV": 0.67, "band_gap_with_spin_orbit_eV": 0.64, "magnetic_order": "antiferromagnetic", "kind_of_order_is_decided_in_this_method": false}, "notes_on_the_results": {"notes": ["HSE06 with spin–orbit coupling isn't set up here for magnets. The change that the coupling makes in r²SCAN would leave a gap of 1.82 eV, but what it does to this partly filled shell there needn't hold in HSE06.", "The remaining notes are on the crystal's structure and ground state.", "The magnetic order is undecided, since the states that were compared may fill their orbitals differently."]}, "run_times": {"this_property": ["HSE06 single point with band energies (36 atoms, 16 k-points, bands at 6 k-points, spin-polarised): 1.7 min on 16 vCPUs (AMD EPYC)."]}}